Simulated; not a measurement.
{"formula": "Tb4Fe3B6", "space_group": "C2/m", "property": "magnetic moments under pressure", "method": {"name": "r²SCAN, from cells of slightly less and more volume with the shape and atoms relaxed, at 0 K", "program": "our DFT code", "known_error": "In our tests of r²SCAN on three strongly magnetic metals, the net moment's fall with pressure was within 12% of the measured one in two of them, but three times too small in YFe₂, and in 29 crystals whose d ln m/d ln V was 1 or more, another meta-GGA found no magnetic order in half, and typically differed by a factor of two in the rest; none of those tests used our PAW files with 4f in the core."}, "notes": ["The remaining notes are on the crystal's structure and ground state.", "Tb is calculated as trivalent, with its 4f electrons held in the core, so their moment and levels are left out. Its PAW file is pslibrary's, regenerated with an added f projector that was set by agreement with VASP.", "r²SCAN puts the magnetic metals Cr, Fe and Co too low in energy beside many of their compounds, so one that has been made can seem unstable, most of all where that element is among its competing phases.", "r²SCAN can give a metal moments that are too large, or that the real one lacks, and can choose the wrong order."], "structure": {"cell": {"a": 9.282, "b": 5.335, "c": 7.558, "beta": 105.34}, "sites": [["Tb", "4i", 0.2253, 0, 0.77], ["Tb", "4i", 0.4433, 0, 0.2313], ["Fe", "2a", 0, 0, 0], ["Fe", "4i", 0.1277, 0, 0.3322], ["B", "4h", 0, 0.1678, 0.5], ["B", "8j", 0.1668, 0.3339, 0.5012]], "relaxed_in": "r²SCAN", "starting_structure": "a calculated one from the Materials Project"}, "values": {"log_moment_slope_with_log_volume": 1.49, "hydrostatic_bulk_modulus_GPa": 98.4}, "ground_state": {"method": "r²SCAN", "program": "our DFT code", "energy_above_hull_meV_per_atom": 70, "magnetic_order_without_4f_moments": "antiferromagnetic"}, "notes_on_the_results": {"notes": ["With 2% less and more volume (steps of 0.02 in ln V), and the shape and atoms relaxed, in the same magnetic order, the pressure changes by +2.04 and −1.89 GPa, which is a bulk modulus of 98.4 GPa. Each 1% of volume changes a by 0.23%, b by 0.27% and c by 0.54%, and the angles too.", "The integral of the spin density's size, which is 0.68 μB per atom, changes by −3.17% when squeezed and by +2.77% when stretched, so d ln m/d ln V is 1.49.", "The remaining notes are on the crystal's structure and ground state.", "The crystal's relaxation began in space group R-3m with 13 atoms in the primitive cell, and didn't keep that symmetry."]}, "run_times": {"this_property": ["Our DFT code, r²SCAN relaxation in a fixed cell, 7 runs (26 atoms, 288 k-points, spin-polarised): from 73 s (2 steps) to 2.3 min (4 steps) on 16 vCPUs (AMD EPYC), summing to 12 min."]}}